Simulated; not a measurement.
{"formula": "C12H10CdN2O8", "space_group": "P2/c", "property": "point defect", "of": {"defect": "N vacancy"}, "method": {"name": "r²SCAN+rVV10 supercell at one k-point, searched from several starting structures in PBEsol, corrected for its size, and set against HSE06's band edges", "program": "VASP 6.6.1, with our DFT code for the band edges and the permittivity, and pydefect 0.10.1 for the correction", "known_error": "Seven anion vacancies' levels were 0.6 eV from measured ones on average; formation energies were 0.5 eV off for Schottky and Frenkel pairs, nearly all in halides, and a like calculation of neutral oxygen vacancies was 0.8 eV off."}, "notes": ["Charges from +3 to −1 were calculated, in a supercell of 132 atoms whose images lie 11.0 Å apart. There, at one mean-value k-point, away from Γ, VASP relaxed 15 defect structures with PBEsol, and then, with r²SCAN+rVV10, the best at each charge that the defect held. A relaxation stops, often at its first step in the second functional, once it is predicted to gain under 4 meV more in the first or 8 meV in the second, and that gain is counted. One that runs out of steps may have up to 50 meV left. The size correction (after Kumagai and Oba) uses a static permittivity of 4.0 to 4.6 by axis.", "The remaining notes are on the crystal's structure and ground state.", "The gap in r²SCAN+rVV10 is typically 20 to 30% too narrow, by our tests."], "caution": "Some of these results are doubtful; see the notes after them.", "values": {"host_band_gap_eV": 3.53, "stable_charges": [1, 0, -1], "transition_levels": [{"charges": "+1/0", "above_valence_band_eV": 1.62, "below_conduction_band_eV": 1.91}, {"charges": "0/-1", "above_valence_band_eV": 3.08, "below_conduction_band_eV": 0.45}], "formation_energy_with_fermi_level_at_valence_band_top_eV": {"+1": -1.91, "0": -0.29, "-1": 2.8}, "formation_energy_with_fermi_level_in_mid_gap_eV": -0.29, "growth_for_these_energies": {"chemical_potentials_from_elements_at_0_K_eV": {"N": -0.46}, "in_equilibrium_with": ["the phases into which the crystal would decompose, in its place", "elemental C", "solid (NH₄)₄(CO₃)(HCO₃)₂·H₂O from the Materials Project", "solid H₂O from the Materials Project", "solid NH₄HCO₃ from the Materials Project"]}, "unpaired_electrons": {"+1": 0, "0": 1, "-1": 0}, "capture_of_a_carrier": {"charge_before": 1, "captures": "electron", "zero_phonon_line_eV": 1.91, "relaxation_energy_eV": 0.67, "mean_phonon_energy_meV": 121, "huang_rhys_factor": null, "classical_barrier_to_nonradiative_capture_eV": 0.58, "emission_peak_if_radiative_eV": 1.24, "emission_width_at_300_K_eV": 0.67}}, "structure": {"cell": {"a": 8.299, "b": 7.274, "c": 10.585, "beta": 93.49}, "sites": [["N", "4g", 0.3508, 0.131, 0.1302], ["H", "4g", 0.0816, 0.2535, 0.5337], ["H", "4g", 0.1197, 0.1005, 0.6403], ["H", "4g", 0.2014, 0.071, 0.9725], ["H", "4g", 0.3559, 0.3565, 0.5916], ["H", "4g", 0.3853, 0.2082, 0.8222], ["Cd", "2e", 0, 0.5786, 0.25], ["C", "4g", 0.2555, 0.3874, 0.3465], ["C", "4g", 0.3155, 0.1327, 0.0033], ["C", "4g", 0.4042, 0.2921, 0.3996], ["C", "4g", 0.4191, 0.2116, 0.9226], ["C", "4g", 0.4377, 0.2908, 0.5297], ["C", "4g", 0.488, 0.2137, 0.1806], ["O", "4g", 0.0405, 0.1951, 0.6095], ["O", "4g", 0.1315, 0.388, 0.41], ["O", "4g", 0.253, 0.0512, 0.2042], ["O", "4g", 0.2604, 0.4717, 0.2428]], "relaxed_in": "r²SCAN+rVV10", "starting_structure": "a measured one from the Crystallography Open Database"}, "ground_state": {"method": "r²SCAN+rVV10", "program": "our DFT code", "energy_above_hull_meV_per_atom": 294, "magnetic_order": "none"}, "notes_on_the_results": {"notes": ["Its formation energy is below zero at every Fermi level, so either the crystal takes up this defect in bulk, or a competing phase that would limit it isn't listed.", "Aligned by the mean electrostatic potential, HSE06's valence-band top lies 0.46 eV below r²SCAN+rVV10's, and its conduction-band bottom 0.39 eV above r²SCAN+rVV10's, whose gap is 2.68 eV with the supercell's settings. Unless it is said below, a deep level stays put while those edges move, so its depth changes by that edge's shift.", "At a charge of +1, one H atom nearby moves 1.4 Å away from the site, and then has 1 O at 0.97 Å, while one other H atom moves 0.9 Å towards the site, and 7 atoms have between them formed 2 H–O bonds of 0.97 to 1.05 Å, 1 C–O bond of 1.23 Å and 1 C–C bond of 1.52 Å. At a charge of 0, with one unpaired electron and 62% of the atoms' spin on one O and two C, one H atom nearby moves 1.3 Å, and then has 1 O at 1.02 Å, while one other H atom moves 0.7 Å towards the site, and 7 atoms have between them formed 2 H–O bonds of 1.02 to 1.05 Å, 1 C–O bond of 1.28 Å and 1 C–C bond of 1.47 Å. At a charge of −1, one H atom nearby moves 2.1 Å, into the empty site, and then has 1 C at 1.12 Å, while one other H atom moves 1.3 Å towards the site, and 4 atoms have between them formed 1 H–O bond of 1.17 Å, 1 C–O bond of 1.38 Å and 1 C–C bond of 1.52 Å.", "By these energies the crystal can't form from H₂, N₂ and O₂ at 1000 K and 1 bar (−0.71 eV for H, −1.03 eV for N and −1.10 eV for O), so, of the growths that its competing phases allow, the one that needs the least of those gases is taken, whether or not it is the best. These energies put the crystal 294 meV per atom above its competing phases of other formulas, so it is taken as level with them, which narrows the chemical potentials' range or fixes them.", "At a charge of +1 the defect can capture an electron from the conduction-band bottom, which frees 1.91 eV. The atoms then move, by 4.6 amu^½ Å in mass-weighted distance, and give 0.67 eV to phonons, so the emission peaks at 1.24 eV. Of that relaxation, 0.18 eV is the correction for the cell's size, mostly for the ions' polarisation beyond it. The motion and its forces are only those within the cell. By the forces that set off that motion, the phonons' mean energy is 121 meV, and so the Huang–Rhys factor is 5.5. That makes the band 0.67 eV wide at half its height in the cold, and 0.67 eV at 300 K. The two states' parabolas cross 0.58 eV up, which is the classical barrier to capture without light. Any error in HSE06's gap passes into these energies. Stiff modes rule the phonons' mean energy, and far softer ones the atoms' motion, so that Huang–Rhys factor can't be trusted. The electron is taken from its band's edge, though by this method it first traps itself in this crystal, by perhaps 0.27 eV, which would lower the zero-phonon line by as much. In our tests in GaN, this method's emission peaks were 0.15 to 0.9 eV too low.", "With the Fermi level less than 1.91 eV above the valence-band top, or less than 0.73 eV below the conduction-band bottom, its energy is below zero, so it would form until it had pushed the Fermi level back. No growth is in equilibrium with so unstable a crystal. Its own atoms' chemical potentials are on average 0.29 eV higher than those that are used, and one element's may be many times that, which would shift the formation energies, but not the levels.", "Only the nearest neighbours are listed, so longer bonds may be left out. HSE06 often makes so wide a gap too narrow, by a few tenths of an eV or, in the widest, by over 2 eV, so levels may lie further from one edge or both than is given, and one just inside the true gap may be missed. The edges' error also passes into the formation energies of charged states, and of those with a shallow or localised carrier.", "The remaining notes are on the crystal's structure and ground state.", "Its volume ends 6% smaller than in the measured structure from which it began. The calculation leaves out thermal and zero-point expansion."]}, "run_times": {"this_property": ["Our DFT code, r²SCAN single point, 2 runs (66 atoms): 14 s (18 k-points) and 15 s (75 k-points) on 16 vCPUs (AMD EPYC).", "Our DFT code, r²SCAN single point with band energies, 4 runs (66 atoms): from 11 s (18 k-points, bands at 10 k-points) to 20 s (18 k-points, bands at 46 k-points) on 16 vCPUs, summing to 62 s.", "Our DFT code, HSE06 single point with band energies (66 atoms, 18 k-points, bands at 3 k-points): 5.5 min on 32 vCPUs (Intel Xeon).", "Our DFT code, r²SCAN DFPT Γ-point phonons, permittivity and Born charges with their ground state (66 atoms, 24 k-points, further k-points of its own for the field's response): 4.6 min on 16 vCPUs (Intel Xeon).", "pydefect, finite-size charge corrections, 17 runs: 2 to 4 s each on 4 vCPUs, summing to 48 s.", "Its runs, timed or not, include those on the perfect crystal, and any on an element, but not those behind its hull of competing phases."]}}